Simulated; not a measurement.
{"formula": "MgZn4Se5", "space_group": "P3m1", "property": "Pockels effect", "method": {"name": "r²SCAN perturbation theory for χ⁽²⁾, the Raman tensors, the Born charges and the vibrations at Γ, in a clamped cell at 0 K and at low optical frequency", "program": "The DFT code, with our own scripts for combining those by Veithen, Gonze and Ghosez's formula", "known_error": "In our tests on ten bulk crystals with gaps over 1.5 eV in r²SCAN, a main entry was typically 16% from the measured one and 0.6 to 1.3 times it, but three or four times off against films of AlN and GaN, and other entries were rougher."}, "notes": ["r is in Voigt's notation, with x along a and z along c. Symmetry gives the entries that aren't listed, and all change sign in the inverted crystal.", "Each largest value is over all polarisations of the light and directions of the field. The field's sense, which isn't given, is the one that makes r positive, and its parts' signs follow that.", "A field E changes the refractive index n by −n³rE/2.", "The remaining notes are on the crystal's structure and ground state.", "The gap in r²SCAN is typically 20 to 30% too narrow, by our tests."], "structure": {"cell": {"a": 4.038, "c": 33.209}, "sites": [["Mg", "1a", 0, 0, 0], ["Mg", "1a", 0, 0, 0.2048], ["Zn", "1a", 0, 0, 0.4056], ["Zn", "1a", 0, 0, 0.6024], ["Zn", "1a", 0, 0, 0.7991], ["Zn", "1b", "1/3", "2/3", 0.1023], ["Zn", "1b", "1/3", "2/3", 0.3072], ["Zn", "1b", "1/3", "2/3", 0.504], ["Zn", "1b", "1/3", "2/3", 0.7008], ["Zn", "1b", "1/3", "2/3", 0.8974], ["Se", "1a", 0, 0, 0.1271], ["Se", "1a", 0, 0, 0.3315], ["Se", "1a", 0, 0, 0.5283], ["Se", "1a", 0, 0, 0.7251], ["Se", "1a", 0, 0, 0.9222], ["Se", "1b", "1/3", "2/3", 0.0285], ["Se", "1b", "1/3", "2/3", 0.2334], ["Se", "1b", "1/3", "2/3", 0.4299], ["Se", "1b", "1/3", "2/3", 0.6267], ["Se", "1b", "1/3", "2/3", 0.8234]], "relaxed_in": "r²SCAN", "starting_structure": "a calculated one from the Alexandria database"}, "values": {"largest_r_pm_per_V": 1.91, "largest_n3r_pm_per_V": 26.8, "largest_n3r_over_the_permittivity_along_the_field_pm_per_V": 3.01, "of_the_largest_r": {"light_polarised": "along c", "field": "along c", "electrons_part_pm_per_V": 1.86, "ions_part_pm_per_V": 0.05, "clamped_permittivity_along_the_field": 8.92, "vibrations_that_give_most": [{"frequency_cm-1": 325, "part_pm_per_V": 0.17, "kinetic_energy": "81% on Mg and 16% on Se"}, {"frequency_cm-1": 206, "part_pm_per_V": -0.1, "kinetic_energy": "53% on Se and 47% on Zn"}]}, "r_pm_per_V": {"r33": 1.91, "r13": -1.05, "r51": -0.91, "r22": 0.46}, "electrons_parts_pm_per_V": {"r33": 1.86, "r13": -0.87, "r51": -0.88, "r22": 0.36}, "ions_parts_pm_per_V": {"r33": 0.05, "r13": -0.18, "r51": -0.03, "r22": 0.1}, "refractive_indices_for_light_polarised": {"across c": 2.424, "along c": 2.413}}, "ground_state": {"method": "r²SCAN", "program": "dft", "energy_above_hull_meV_per_atom": 14, "magnetic_order": "none"}, "notes_on_the_results": {"notes": ["The electrons' response keeps r²SCAN's own gap, which is about 2.0 eV on its k-mesh, though a mesh can miss the band edges. The cell is clamped, as above its acoustic resonances, so the part that a piezoelectric strain adds is left out.", "The product n³r is largest for about the same light and field as r.", "The ratio of n³r to the clamped permittivity along the field is largest for about the same light and field as r."]}, "run_times": {"this_property": ["r²SCAN DFPT Raman tensors and χ⁽²⁾ with their ground state (20 atoms, 36 k-points, 242-point k-mesh for the density and further k-points of its own for the field's response): 15 min on 16 vCPUs (AMD EPYC).", "r²SCAN DFPT Γ-point phonons, permittivity and Born charges with their ground state (20 atoms, 49 k-points, further k-points of its own for the field's response): 3.8 min on 16 vCPUs (AMD EPYC).", "Together these used 5.1 vCPU-hours."]}}